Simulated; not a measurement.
{"formula": "GeSi", "space_group": "F-43m", "property": "point defect", "of": {"defect": "In on Si's site"}, "method": {"name": "r²SCAN supercell at one k-point, searched from several starting structures in PBEsol, corrected for its size, and set against HSE06's band edges, with the energies of the states that are stable or nearly so from a larger supercell of 128 atoms", "program": "VASP 6.6.1, with our DFT code for the band edges and the permittivity, and pydefect 0.10.1 for the correction", "known_error": "Twenty-four acceptors' levels were 0.26 eV from measured ones on average, and mostly too deep; formation energies were 0.5 eV off for Schottky and Frenkel pairs, nearly all in halides, and a like calculation of neutral oxygen vacancies was 0.8 eV off; those tests had no larger supercell, with which 21 acceptors' error fell from 0.22 to 0.16 eV."}, "notes": ["Charges from +1 to −1 were calculated, in a supercell of 54 atoms whose images lie 11.8 Å apart. There, at one mean-value k-point, away from Γ, VASP relaxed eight defect structures with PBEsol, and then, with r²SCAN, the best at each charge that the defect held. A relaxation stops, often at its first step in the second functional, once it is predicted to gain under 4 meV more in the first or 8 meV in the second, and that gain is counted. One that runs out of steps may have up to 50 meV left. The size correction (after Kumagai and Oba) uses a static permittivity of 13.0.", "Only the nearest neighbours are listed, so longer bonds may be left out."], "caution": "Some of these results are doubtful; see the notes after them.", "structure": {"cell": {"a": 5.545}, "sites": [["Ge", "4a", 0, 0, 0], ["Si", "4c", 0.25, 0.25, 0.25]], "relaxed_in": "r²SCAN", "starting_structure": "a calculated one from the Materials Project"}, "values": {"host_band_gap_eV": 1.1, "stable_charges": [0, -1], "transition_levels": [{"charges": "0/-1", "above_valence_band_eV": 0.15, "below_conduction_band_eV": 0.94}], "formation_energy_with_fermi_level_at_valence_band_top_eV": {"0": 1.14, "-1": 1.3}, "formation_energy_with_fermi_level_in_mid_gap_eV": 0.75, "growth_for_these_energies": {"favours_the_defect": "most", "chemical_potentials_from_elements_at_0_K_eV": {"In": 0.0, "Si": 0.0}, "in_equilibrium_with": ["the phases into which the crystal would decompose, in its place", "elemental In", "elemental Si"]}, "unpaired_electrons": {"0": 1, "-1": 0}}, "ground_state": {"method": "r²SCAN", "program": "our DFT code", "energy_above_hull_meV_per_atom": 13, "magnetic_order": "none"}, "notes_on_the_results": {"notes": ["Aligned by the mean electrostatic potential, HSE06's valence-band top lies 0.20 eV below r²SCAN's, and its conduction-band bottom 0.13 eV above r²SCAN's, whose gap is 0.78 eV with the supercell's settings. Unless it is said below, a deep level stays put while those edges move, so its depth changes by that edge's shift.", "With r²SCAN, VASP also relaxed the states that are stable or nearly so in a larger supercell, of 128 atoms whose images lie 15.7 Å apart, and corrected them likewise. That changed their energies by 0.00 eV at +1, −0.02 eV at 0 and −0.10 eV at −1. The results include those changes, while the structures, the relaxation that follows a capture and any other state's energy are the first cell's. Counting from the valence-band top, the first cell alone gave (0/−1) at 0.23 eV. A still larger cell might move the formation energy by up to as much again, either way.", "At a charge of 0 the hole has a wide orbital made of the band's own states, so that hole's energy is counted from the valence-band top, and moves with it from r²SCAN to HSE06.", "At a charge of −1, it has 4 Ge at 2.53 Å, where Si had 4 Ge at 2.40 Å. At a charge of 0, with one unpaired electron and 41% of the atoms' spin on three Ge and one In, it has 4 Ge at 2.52 to 2.57 Å, where Si had 4 Ge at 2.40 Å.", "These energies put the crystal 13 meV per atom above its competing phases of other formulas, which is within the functional's error, so it is taken as level with them, which narrows the chemical potentials' range or fixes them.", "The following capture's numbers are only for information, and aren't settled, since a carrier has a wide orbital, which so small a cell confines. At a charge of 0 the defect can capture an electron from the conduction-band bottom, which frees 0.94 eV. The atoms then move, by 0.9 amu^½ Å in mass-weighted distance, and give 0.09 eV to phonons, so the emission peaks at 0.85 eV. They relax too little within the cell for the phonons' energy to be told from noise, but by a classical estimate the band is 0.16 eV wide at half its height at 300 K. As it came, that energy is 40 meV, for a Huang–Rhys factor of 2.3, which is only for information. The two states' parabolas cross 2.0 eV up, which is the classical barrier to capture without light. Any error in HSE06's gap passes into these energies.", "With the Fermi level at the valence-band top, the formation energy is 1.16 eV at a charge of +1. By these runs that charge is never stable, and in a larger cell the defect may not keep it.", "Another form of this crystal is 5 meV per atom lower, so this one may be unstable to a distortion that this supercell can't hold.", "The functionals r²SCAN, HSE06 and DD-RSH-CAM agree that this defect can turn negative (an acceptor level), and that it is stable at a charge of 0 and −1. A level counts here however deep it is, and needn't dope the crystal. Further charges may be stable in HSE06 and DD-RSH-CAM. No level has a value in two of them. These results aren't independent: each hybrid starts from r²SCAN's structures and spins and tries no other charge, and r²SCAN takes HSE06's band edges.", "Across a series of dopants on Si's site in this crystal, r²SCAN, HSE06 and DD-RSH-CAM mostly agree on the trend of the levels that all three give as values. Among 7 dopants, 18 pairs of those levels have the same charges and lie at least 5% of the gap apart in some functional, and all three put 15 of these pairs in the same order. That leaves out any level that one of them doesn't settle, on which they may agree less. On whether a dopant can turn positive, negative, both or neither anywhere in the gap, they agree for 11 of the 14 whose stable charges all three give.", "The remaining notes are on the crystal's structure and ground state.", "At its size, the gap in r²SCAN is typically 20 to 40% too narrow, by our tests, and can be under half the real one."]}, "run_times": {"this_property": ["Our DFT code, r²SCAN single point (2 atoms, 6×6×6 k-mesh): 2 s on 4 vCPUs (AMD EPYC 9R05).", "Our DFT code, HSE06 single point with band energies (2 atoms, 7×7×7 k-mesh, bands at 3 k-points): 6 s on 16 vCPUs (AMD EPYC).", "Our DFT code, r²SCAN single point with band energies (2 atoms, 432 k-points, bands at 4 k-points): 3 s on 4 vCPUs (Intel Xeon 6975P-C).", "Our DFT code, r²SCAN DFPT Γ-point phonons, permittivity and Born charges with their ground state (2 atoms, 7×7×7 k-mesh, 10×10×10 k-mesh for the density and further k-points of its own for the field's response): 12 s on 4 vCPUs (Intel Xeon 6975P-C).", "pydefect, finite-size charge corrections, 15 runs: 2 to 3 s each on 4 vCPUs (AMD EPYC), summing to 33 s.", "Its runs, timed or not, include those on the perfect crystal, and any on an element, but not those behind its hull of competing phases."]}}